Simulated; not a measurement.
{"formula": "YZrPt", "space_group": "Pnma", "property": "electric field gradients and quadrupole couplings", "method": {"name": "r²SCAN", "program": "dft", "known_error": "These runs use's own PAW data, which differ from the ground state's."}, "notes": ["The gradients are for atoms at rest. Vzz is the tensor's principal value of largest size. A coupling is the size of eQVzz/h, for the isotope's tabulated quadrupole moment Q (Stone, IAEA, INDC(NDS)-0833, 2021).", "Spin–orbit coupling is left out, which can move the gradients at and beside Pt. In our tests it moved some heavy elements' by next to nothing, and Bi's in Bi₂Se₃ by over half.", "We haven't compared a gradient at Pt with measurement, so the known error doesn't cover it."], "caution": "Some of these results are doubtful; see the notes after them.", "values": {"sites": {"Y": {"Vzz_1e21_V_per_m2": -2.93, "asymmetry": 0.26}, "Zr": {"Vzz_1e21_V_per_m2": 5.32, "asymmetry": 0.3, "isotope": "91Zr", "quadrupole_coupling_size_MHz": 22.7, "highest_NQR_line_MHz": 6.68}, "Pt": {"Vzz_1e21_V_per_m2": 22.2, "asymmetry": 0.12, "Vzz_axis": "at 20° to its shortest bond (to Zr)"}}}, "structure": {"cell": {"a": 7.165, "b": 4.693, "c": 8.17}, "sites": [["Y", "4c", 0.0163, 0.25, 0.1773], ["Zr", "4c", 0.1467, 0.25, 0.5817], ["Pt", "4c", 0.2745, 0.25, 0.908]], "relaxed_in": "r²SCAN", "starting_structure": "a guess, made by putting other elements into another crystal's structure, and relaxing or resizing it with learned potentials"}, "ground_state": {"method": "r²SCAN", "program": "dft", "energy_above_hull_meV_per_atom": 0, "magnetic_order": "none"}, "notes_on_the_results": {"notes": ["Among the atoms of Pt, Vzz lies along 2 different directions.", "By Löwdin's projections in the DFT code, Pt's d orbitals hold 8.84 electrons, and dxy + dx²−y² − (dxz + dyz)/2 − dz² is 0.00, with z along the axis of Vzz. These counts move charge from anions to cations, so they compare only between sites with like neighbours, and to about 0.03 electron. A positive imbalance makes Vzz more positive, but uneven p orbitals, which aren't counted, often outweigh it.", "The gradient at Pt is what is left of large parts that cancel.", "At Y and Zr, a coarser mesh of k-points may change the gradient by up to a quarter, or by 0.04 × 10²¹ V/m² where it is small.", "The remaining notes are on the crystal's structure and ground state.", "Learned potentials relaxed some other structures of this formula and put them higher, and DFT didn't calculate them, so one may still be lower."]}, "run_times": {"this_property": ["r²SCAN single point with electric field gradients (12 atoms, 700 k-points): 2.2 min on 4 vCPUs (Intel Xeon).", "r²SCAN single point with electric field gradients on a coarser k-mesh as a check (12 atoms, 320 k-points): 22 s on 4 vCPUs (Intel Xeon).", "r²SCAN single point (12 atoms, 320 k-points): 16 s on 16 vCPUs (AMD EPYC).", "Together these used 15 vCPU-minutes."]}}